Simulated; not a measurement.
{"material": "amorphous SiO₂/largely crystalline HfO₂ with an oxide layer of 75% La and 25% Sn", "family": "dipole layers between amorphous silica and largely crystalline hafnia", "design": {"dopant": "Sn", "codopant": "La", "share": 75}, "added_cations_1e14_per_cm2": {"La": 5.44, "Sn": 1.81}, "method": "Learned potentials made this structure. NEP89 quenched the two films, and PET-MAD relaxed them, and then, with every mass set to 25 u, melted the middle of the stack at 5000 K, held it at 3200 K for 4.5 ps, cooled it to 1400 K in 9 ps and then to 100 K, and relaxed it. r²SCAN at 500 eV (PAW, Γ point, dipole correction) then relaxed it for up to 12 steps, towards 0.12 eV/Å. Atoms tagged 0 stayed where the potentials put them, and those tagged 2 moved as one body. The undoped stacks' and crystalline oxides' values were calculated beforehand in the DFT code, with the same PAW files. A threshold shift is the vacuum step of a blank, which is the same stack with a layer of HfO₂, less this stack's.", "check_against_measurements": "This method missed its check: for six elements, differences between mean shifts were 0.32 V off, where 0.25 was allowed and predicting no change gives 0.44. That supports a large change's direction, and not its size. The other quantities are unchecked. No measured shift was compared for Sn.", "limits": "There is no silicon channel, gate metal or fixed charge, and the layer was put at the interface by hand. The potentials have no explicit long-range electrostatics. PET-MAD's energies favour large dipoles more than r²SCAN's do, so it probably exaggerates differences between layers. The slab's free faces can set its gap. The melt's height is fixed by an assumed volume for each oxide, which the added thickness mostly repeats.", "note": "This is one small glass. Its step scatters from glass to glass by 0.6 to 1.2 V, depending on the layer, so only the mean of many is a prediction. A state's shares are as the DFT code divides it among the atoms, and another division would give other shares.", "zero_of_the_shifts": "The blank only adds HfO₂ to HfO₂, which should shift nothing, yet its vacuum step lies 0.26 ± 0.05 V from that of the stack with no layer, for an unknown cause. So the zero of these shifts is unsure by about that much, and those from the blank were mostly more negative than the measured ones.", "threshold_shift_of_all_cells_V": {"mean": -0.511, "standard_error": 0.065, "cells": 123, "mean_from_the_stack_with_no_layer": -0.237}, "r2SCAN": {"vacuum_step_hafnia_less_silica_eV": -0.033, "slab_gap_eV": 3.52, "highest_filled_state_shares": {"O": 0.95, "Si": 0.0, "Hf": 0.05, "La": 0.0, "Sn": 0.0}, "lowest_empty_state_shares": {"O": 0.58, "Si": 0.05, "Hf": 0.03, "La": 0.11, "Sn": 0.22}, "threshold_shift_V": -1.491, "largest_force_left_eV_per_angstrom": 0.092, "dopants": {"La": {"effective_coordination_number": 5.13, "oxygen_bond_angstrom": 2.432, "share_of_its_oxygens_on_Si": 0.38, "share_of_its_oxygens_on_Hf": 0.58}, "Sn": {"effective_coordination_number": 4.33, "oxygen_bond_angstrom": 1.989, "share_of_its_oxygens_on_Si": 0.44, "share_of_its_oxygens_on_Hf": 0.33}}, "Si_O_Si_bridges": 42, "oxygens_on_one_Si": 12, "O_O_bonds": 0}, "structure_from_the_learned_potentials": {"cell_angstrom": [10.5, 10.5, 30.0], "elements": "O Si Si O O O Si O O O O Si O Si Si O Si Si O O O Si Si O O O O O O O O O Si O O O Si Si O O O Si O O O O Si O Si O Si O O O O Si O O Si Si O O Si Si O O Si O Si O O O Hf O O Hf O O Hf O O O Hf Hf Hf O O Hf O O Hf O O Hf O O O Hf O O O O O O Hf Hf O O O O O O O O O O O Hf Hf O O O O O O Hf Hf O O Hf O O Hf Hf Hf O O O O Hf O Hf Hf Hf O O O La La O La O La O O La La Sn O Sn O O O O O", "tags": "110111100111101011111011101101111001010000000011000001100111110010010000122122112221122122111222111111122111211212221221112122122211222221111221111111111111111111111", "positions_angstrom": [[1.58, 2.83, 10.054], [1.596, 7.956, 9.599], [0.545, 3.571, 9.066], [0.527, 2.423, 12.466], [10.283, 4.576, 10.102], [7.04, 5.277, 12.565], [4.677, 1.789, 12.053], [4.433, 6.752, 5.48], [5.133, 9.379, 5.976], [8.912, 9.373, 10.819], [4.903, 5.577, 9.74], [9.971, 6.018, 10.742], [9.158, 0.504, 12.902], [8.955, 9.348, 7.116], [3.423, 0.207, 14.242], [5.259, 4.156, 5.536], [9.246, 9.416, 12.45], [9.027, 3.089, 16.166], [3.514, 5.32, 15.008], [4.991, 0.976, 10.706], [4.423, 3.441, 17.245], [8.358, 6.497, 8.37], [1.824, 8.82, 12.378], [5.816, 2.927, 12.379], [3.196, 2.369, 11.981], [4.256, 7.725, 7.917], [8.505, 6.459, 10.007], [9.856, 6.085, 12.298], [6.817, 6.023, 8.293], [4.712, 0.969, 13.474], [0.24, 8.889, 12.754], [8.105, 8.459, 13.078], [5.879, 0.056, 9.695], [9.848, 2.943, 8.092], [9.446, 10.3, 8.33], [4.016, 9.602, 15.214], [4.066, 5.213, 5.914], [1.794, 3.092, 11.677], [5.896, 3.523, 7.946], [5.955, 1.586, 6.02], [10.474, 4.151, 5.803], [6.244, 3.152, 6.4], [1.408, 8.662, 8.153], [2.59, 8.597, 5.912], [10.284, 9.016, 6.191], [8.441, 7.936, 7.69], [7.08, 3.844, 11.834], [9.776, 1.317, 10.504], [6.064, 0.06, 6.634], [7.864, 3.404, 6.213], [1.165, 8.214, 6.62], [2.559, 4.74, 5.466], [1.379, 4.453, 7.969], [7.376, 0.708, 9.733], [2.547, 10.095, 13.031], [1.242, 4.994, 6.418], [0.971, 6.608, 6.449], [2.602, 6.685, 9.577], [9.575, 1.847, 12.046], [8.888, 0.173, 9.798], [5.897, 9.041, 10.228], [6.936, 4.064, 10.223], [9.262, 3.897, 6.878], [3.867, 6.323, 8.706], [1.99, 9.008, 10.751], [5.434, 0.229, 8.134], [4.122, 8.143, 6.319], [0.247, 7.226, 10.017], [6.134, 4.733, 9.007], [9.126, 5.378, 7.52], [7.634, 10.082, 6.477], [3.843, 5.244, 7.513], [5.005, 9.708, 16.963], [5.57, 7.706, 22.717], [5.568, 10.43, 22.524], [3.982, 2.174, 18.851], [9.069, 7.706, 22.716], [7.321, 5.22, 24.479], [4.28, 5.518, 16.8], [0.444, 3.772, 20.968], [9.072, 10.429, 22.524], [0.319, 2.779, 24.529], [9.069, 3.927, 24.106], [9.348, 5.206, 20.41], [7.522, 1.871, 19.127], [3.818, 5.221, 24.479], [9.067, 2.456, 22.716], [7.253, 7.77, 19.034], [3.818, 8.029, 24.531], [7.319, 2.778, 24.534], [3.34, 7.632, 18.98], [9.234, 0.908, 18.812], [2.828, 5.74, 18.342], [9.071, 9.176, 24.107], [0.32, 8.028, 24.53], [0.32, 10.471, 24.481], [3.488, 0.506, 17.595], [1.93, 5.047, 20.29], [7.272, 6.127, 20.851], [5.782, 0.886, 18.647], [5.758, 6.071, 18.654], [1.877, 2.209, 18.435], [0.514, 9.931, 16.627], [0.318, 5.221, 24.479], [2.07, 3.926, 24.105], [7.294, 4.726, 17.812], [3.635, 3.857, 20.152], [7.151, 1.238, 20.93], [7.319, 10.469, 24.481], [4.077, 1.161, 20.686], [1.541, 8.288, 19.046], [9.071, 5.18, 22.521], [9.11, 7.637, 15.869], [2.07, 10.429, 22.524], [5.57, 5.18, 22.523], [5.57, 2.455, 22.718], [4.877, 8.906, 19.297], [5.57, 3.927, 24.106], [7.319, 6.591, 23.005], [8.506, 6.101, 18.664], [0.331, 6.516, 20.895], [6.258, 5.141, 16.181], [2.07, 2.455, 22.716], [8.307, 2.955, 14.741], [3.819, 2.779, 24.532], [3.819, 1.34, 23.007], [5.363, 5.07, 20.42], [7.32, 8.028, 24.533], [2.068, 5.18, 22.522], [2.07, 9.176, 24.106], [6.217, 3.583, 19.327], [4.058, 7.648, 17.08], [0.318, 6.59, 23.004], [5.57, 9.177, 24.107], [0.318, 1.34, 23.006], [2.069, 7.707, 22.714], [3.819, 10.47, 24.482], [8.751, 3.482, 19.474], [2.524, 7.446, 12.84], [0.118, 2.461, 19.432], [3.74, 6.443, 20.756], [7.318, 1.341, 23.007], [3.819, 6.591, 23.005], [5.636, 10.332, 20.488], [6.726, 8.672, 17.353], [2.602, 1.378, 15.03], [1.974, 4.618, 12.166], [8.793, 5.972, 14.403], [8.702, 9.77, 16.459], [9.121, 8.515, 18.527], [10.064, 9.502, 20.345], [6.299, 0.448, 15.985], [5.944, 2.514, 15.307], [10.325, 2.249, 16.599], [8.434, 2.982, 12.044], [6.8, 7.44, 11.441], [0.172, 6.836, 17.412], [2.048, 5.77, 13.774], [0.582, 5.892, 15.016], [1.626, 1.003, 16.749], [7.341, 9.109, 20.45], [0.355, 1.129, 20.837], [7.656, 2.715, 17.154], [0.423, 4.898, 18.879], [9.059, 4.681, 16.572]]}, "structure_after_r2SCAN": {"cell_angstrom": [10.5, 10.5, 30.0], "elements": "O Si Si O O O Si O O O O Si O Si Si O Si Si O O O Si Si O O O O O O O O O Si O O O Si Si O O O Si O O O O Si O Si O Si O O O O Si O O Si Si O O Si Si O O Si O Si O O O Hf O O Hf O O Hf O O O Hf Hf Hf O O Hf O O Hf O O Hf O O O Hf O O O O O O Hf Hf O O O O O O O O O O O Hf Hf O O O O O O Hf Hf O O Hf O O Hf Hf Hf O O O O Hf O Hf Hf Hf O O O La La O La O La O O La La Sn O Sn O O O O O", "tags": "110111100111101011111011101101111001010000000011000001100111110010010000122122112221122122111222111111122111211212221221112122122211222221111221111111111111111111111", "positions_angstrom": [[1.59, 2.818, 10.032], [1.584, 7.946, 9.59], [0.545, 3.571, 9.066], [0.542, 2.447, 12.454], [10.28, 4.567, 10.1], [7.051, 5.283, 12.521], [4.699, 1.798, 12.002], [4.433, 6.752, 5.48], [5.133, 9.379, 5.976], [8.941, 9.381, 10.818], [4.897, 5.56, 9.733], [9.958, 6.017, 10.716], [9.156, 0.537, 12.885], [8.955, 9.348, 7.116], [3.564, 0.12, 14.159], [5.259, 4.156, 5.536], [9.267, 9.454, 12.447], [9.231, 2.949, 16.043], [3.708, 5.276, 14.852], [4.986, 1.049, 10.62], [4.687, 3.319, 17.081], [8.358, 6.497, 8.37], [1.824, 8.815, 12.366], [5.828, 2.94, 12.347], [3.209, 2.355, 11.984], [4.256, 7.725, 7.917], [8.489, 6.451, 10.004], [9.862, 6.123, 12.267], [6.817, 6.023, 8.293], [4.818, 0.89, 13.355], [0.256, 8.943, 12.769], [8.13, 8.53, 13.111], [5.886, 0.067, 9.69], [9.848, 2.943, 8.092], [9.446, 10.3, 8.33], [4.196, 9.485, 15.07], [4.066, 5.213, 5.914], [1.816, 3.084, 11.65], [5.896, 3.523, 7.946], [5.955, 1.586, 6.02], [10.474, 4.151, 5.803], [6.244, 3.152, 6.4], [1.408, 8.662, 8.153], [2.59, 8.597, 5.912], [10.284, 9.016, 6.191], [8.441, 7.936, 7.69], [7.088, 3.852, 11.794], [9.791, 1.33, 10.496], [6.064, 0.06, 6.634], [7.864, 3.404, 6.213], [1.165, 8.214, 6.62], [2.559, 4.74, 5.466], [1.379, 4.453, 7.969], [7.388, 0.697, 9.727], [2.621, 10.059, 12.979], [1.242, 4.994, 6.418], [0.971, 6.608, 6.449], [2.613, 6.694, 9.585], [9.588, 1.875, 12.037], [8.904, 0.18, 9.8], [5.879, 9.07, 10.262], [6.949, 4.042, 10.19], [9.262, 3.897, 6.878], [3.867, 6.323, 8.706], [1.956, 8.998, 10.74], [5.434, 0.229, 8.134], [4.122, 8.143, 6.319], [0.229, 7.195, 9.937], [6.134, 4.733, 9.007], [9.126, 5.378, 7.52], [7.634, 10.082, 6.477], [3.843, 5.244, 7.513], [5.2, 9.571, 16.833], [5.78, 7.562, 22.565], [5.779, 10.285, 22.371], [4.201, 2.035, 18.727], [9.28, 7.561, 22.563], [7.532, 5.075, 24.326], [4.502, 5.411, 16.655], [0.644, 3.624, 20.827], [9.282, 10.285, 22.372], [0.529, 2.635, 24.376], [9.28, 3.782, 23.953], [9.547, 5.048, 20.275], [7.724, 1.72, 18.981], [4.029, 5.076, 24.326], [9.278, 2.311, 22.563], [7.456, 7.609, 18.909], [4.029, 7.884, 24.378], [7.529, 2.634, 24.381], [3.541, 7.489, 18.834], [9.427, 0.754, 18.649], [3.039, 5.611, 18.165], [9.281, 9.032, 23.955], [0.53, 7.884, 24.378], [0.53, 10.326, 24.328], [3.683, 0.366, 17.476], [2.129, 4.903, 20.149], [7.475, 5.972, 20.703], [5.989, 0.729, 18.495], [5.96, 5.909, 18.508], [2.094, 2.091, 18.298], [0.722, 9.804, 16.442], [0.529, 5.076, 24.326], [2.28, 3.782, 23.953], [7.481, 4.572, 17.688], [3.837, 3.722, 19.984], [7.369, 1.078, 20.775], [7.53, 10.324, 24.328], [4.298, 1.027, 20.531], [1.751, 8.14, 18.873], [9.281, 5.035, 22.369], [9.247, 7.477, 15.773], [2.28, 10.284, 22.371], [5.78, 5.036, 22.37], [5.78, 2.311, 22.566], [5.055, 8.769, 19.169], [5.78, 3.782, 23.953], [7.529, 6.447, 22.852], [8.701, 5.936, 18.533], [0.53, 6.364, 20.728], [6.494, 5.041, 16.021], [2.28, 2.31, 22.563], [8.522, 2.874, 14.608], [4.03, 2.635, 24.379], [4.029, 1.195, 22.854], [5.559, 4.916, 20.282], [7.53, 7.884, 24.38], [2.279, 5.036, 22.37], [2.28, 9.032, 23.954], [6.414, 3.418, 19.205], [4.299, 7.519, 16.931], [0.529, 6.446, 22.852], [5.781, 9.032, 23.955], [0.528, 1.196, 22.853], [2.279, 7.562, 22.562], [4.03, 10.326, 24.329], [8.947, 3.331, 19.328], [2.478, 7.422, 12.822], [0.316, 2.322, 19.282], [3.948, 6.296, 20.597], [7.529, 1.196, 22.854], [4.029, 6.447, 22.852], [5.853, 10.181, 20.348], [6.915, 8.543, 17.251], [2.801, 1.306, 14.969], [2.007, 4.618, 12.094], [8.857, 5.806, 14.382], [8.886, 9.621, 16.358], [9.315, 8.354, 18.411], [10.264, 9.356, 20.221], [6.492, 0.3, 15.837], [6.121, 2.373, 15.196], [10.533, 2.119, 16.473], [8.445, 3.005, 11.988], [6.827, 7.513, 11.536], [0.371, 6.66, 17.3], [2.161, 5.709, 13.727], [0.717, 5.713, 14.975], [1.817, 0.869, 16.648], [7.527, 8.932, 20.333], [0.567, 0.987, 20.675], [7.856, 2.558, 17.001], [0.637, 4.712, 18.734], [9.256, 4.527, 16.485]]}, "run_times": ["melt and quench of 2 cells with the learned potential PET-MAD, 64 runs (165 atoms): 2,073 to 5,273 s each on 4 vCPUs (AMD EPYC, Intel Xeon).", "r²SCAN relaxation, 128 runs (165 atoms): 131 to 2,076 s each on 16 vCPUs (AMD EPYC, Intel Xeon).", "HSE06 single point, 4 runs (165 atoms): 405 to 463 s each on 16 vCPUs (AMD EPYC)."]}